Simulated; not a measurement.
{"what": "Decomposition of TaBr4 in the gas", "formula": "TaBr4", "about": "The first step by which one uncharged molecule falls into two, in the gas, which competes with atomic layer deposition. Routes of several steps, chains of radicals, reactions between molecules and those on surfaces weren't searched, and any of them can be far faster. The molecule is a precursor, a co-reactant or a possible by-product of a cycle that deposits a conductor, and may never have been made. Formulas show which atoms are joined, and no multiple bonds.", "method": {"program": "The DFT code, in Gaussian basis sets, with all electrons and scalar relativity (X2C), but for the values that are marked as in plane waves.", "search": "The learned potential OrbMol-v2 searched each species' shapes, conformers and spins. It also ranked the breaking of every bond outside a ring, and the usual eliminations, in which an atom or group moves through a ring of up to six to another that then leaves. It sought the saddles of up to six with low products. DFT followed the loss of each ligand from a metal, and what the potential found likeliest of the rest. Retro-ene steps, those that break two bonds of a ring, and most within one alkyl group weren't searched.", "structures": "The lowest few forms of each low spin, and the saddles, were relaxed in PBE0-D3(BJ), which also gave the harmonic vibrations. That used x2c-TZVPPall on C and H, and the energies' basis on other atoms.", "energies": "Single points on those structures, each with a search for lower electronic states, in x2c-TZVPPall (quadruple zeta from K on) with added diffuse functions, and with no counterpoise correction. Open shells are unrestricted, and so is a singlet where that lowers it. Each species has the spin that is lowest in ωB97M-V, which is the main method, and a saddle has the molecule's. ωB97M(2) is a double hybrid, which can fail badly for a partly filled d shell.", "CCSD(T)": "On restricted Hartree–Fock orbitals, in x2c-TZVPPall, plus MP2's change on going to x2c-QZVPPall with added diffuse functions. Hf to Hg instead have cc-pwCVTZ-PP and cc-pwCVQZ-PP, with core potentials. The valence is correlated, with any shells just under it. It isn't extrapolated to a complete basis.", "plane_waves": "Four functionals that are used on metals' surfaces are shown for comparison, and enter no rate. They are PAW single points on the same structures and spins, with 10 Å or more between periodic images, and cutoffs centred on 510 or 570 eV. RPBE has no dispersion, and optB88-vdW is close kin to rev-vdW-DF2, so their agreement shows little.", "thermal_terms": "An ideal gas of rigid rotors with unscaled harmonic vibrations, in one conformer. The entropy of modes under about 100 cm⁻¹ is damped by Grimme's formula. All the methods share these terms, and the spin–orbit shift.", "charges_and_bond_orders": "Intrinsic charges come from the DFT code's own form of intrinsic atomic orbitals, and bond orders are Wiberg–Mayer indices in similar orbitals.", "rates": "A channel with a saddle has transition-state theory's rate, with no tunnelling. One without is a rough ceiling, as no path was calculated: the equilibrium constant, times the rate at which its products would rejoin at every collision of hard spheres 5 Å across. That ceiling and kT/h cap every channel. A barrier to rejoining, a change of spin or the need to line up can make the real rate lower by powers of ten. Each is then slowed to 100 Pa of N2 by Lindemann and Hinshelwood's formula, with strong collisions and harmonic states. They're forward rates alone, and an error of 10 kJ/mol changes one 8-fold at 300 °C. The shared entropies' error can be tenfold too, and isn't in the spread."}, "check_against_measurements": "On 30 measured transition metals' bond enthalpies (nearly all to F, Cl or methyl, and none of them to Zr or Hf), ωB97M-V is off by a mean of 18 kJ/mol (4.8%), and passes the marks that were set beforehand. Those had too few cases like this molecule's fastest channel to check it. Against 5 measured rates of silanes' and aluminium alkyls' eliminations at high pressure, the rates were off by a mean factor of 18.1 in ωB97M-V, 19.8 in PBE0-D3(BJ) and 86.0 in r²SCAN-D4. As free-energy barriers, in ωB97M-V, 8 differences between them of over 0.2 eV (0.68 on average) were 29% off, and 100% had the right sign. So ωB97M-V missed our pass mark (tenfold, with differences under 50% off and 85% right in sign). No transition metal's rate was checked, nor the slowing at low pressure.", "searched": {"starts_of_the_molecule": 20, "channels_ranked_by_the_learned_potential": 2, "saddles_sought": 0, "saddles_that_it_found": 0}, "doubts": ["Some of these results are doubtful; see the notes after them."], "channels": [{"reaction": "TaBr4 → TaBr3 + Br", "how": "a ligand leaves the metal", "products_less_the_molecule": {"enthalpy_at_298_K_kJ_per_mol": {"ωB97M-V": 355.5, "PBE0-D3(BJ)": 368.9, "r²SCAN-D4": 376.5, "ωB97M(2)": 372.5, "CCSD(T)": 367.8}, "agreement": "They agree on its sign, and span 21 kJ/mol, or 6% of ωB97M-V's.", "the_same_in_plane_waves": {"rev-vdW-DF2": 379.6, "r²SCAN+rVV10": 379.8, "optB88-vdW": 377.3, "RPBE": 344.8}, "spin–orbit_shift_within_those_kJ_per_mol (self-consistent two-component PBE0's)": -19.0, "PBE0-D3(BJ)_entropy_at_298_K_and_1_bar_J_per_mol_K": 148}, "ceiling_on_the_forward_rate_at_300_°C": {"log10_per_s_in_100_Pa_of_N2": {"ωB97M-V": -15.8, "PBE0-D3(BJ)": -16.9, "r²SCAN-D4": -17.5, "ωB97M(2)": -17.2, "CCSD(T)": -16.8}, "in_ωB97M-V": {"at_high_pressure": {"log10_per_s": -14.9, "Arrhenius_energy_kJ_per_mol": 355, "log10_of_the_prefactor_per_s": 17.5}, "log10_of_the_share_of_10_Pa_of_this_reactant_that_this_step_alone_would_split_at_equilibrium": -10.3}}}], "these_channels_together": {"conditions": "10 Pa of the vapour in 100 Pa of N2. In ωB97M-V at 300 °C the fastest is TaBr4 → TaBr3 + Br, which has only a ceiling. It's for single molecules, with no oligomer counted.", "fastest_of_them_at_300_°C": "the same in every method", "log10_of_the_ceiling_on_the_forward_rate_per_s": {"100 °C": {"ωB97M-V": -32.4, "PBE0-D3(BJ)": -34.2, "r²SCAN-D4": -35.3, "ωB97M(2)": -34.7, "CCSD(T)": -34.1}, "200 °C": {"ωB97M-V": -22.2, "PBE0-D3(BJ)": -23.6, "r²SCAN-D4": -24.4, "ωB97M(2)": -23.9, "CCSD(T)": -23.5}, "300 °C": {"ωB97M-V": -15.8, "PBE0-D3(BJ)": -16.9, "r²SCAN-D4": -17.5, "ωB97M(2)": -17.2, "CCSD(T)": -16.8}, "400 °C": {"ωB97M-V": -11.4, "PBE0-D3(BJ)": -12.3, "r²SCAN-D4": -12.8, "ωB97M(2)": -12.6, "CCSD(T)": -12.3}}, "spread_across_methods_in_powers_of_ten": {"100 °C": 2.9, "200 °C": 2.2, "300 °C": 1.8, "400 °C": 1.5}, "°C_at_which_the_ceiling_on_the_forward_rate_reaches_0.01_per_s": {"ωB97M-V": "over 800", "PBE0-D3(BJ)": "over 800", "r²SCAN-D4": "over 800", "ωB97M(2)": "over 800", "CCSD(T)": "over 800"}, "°C_at_which_TaBr4 → TaBr3 + Br_alone_would_split_1%_of_10_Pa_of_its_reactant_at_equilibrium": {"ωB97M-V": "over 800", "PBE0-D3(BJ)": "over 800", "r²SCAN-D4": "over 800", "ωB97M(2)": "over 800", "CCSD(T)": "over 800"}}, "species": [{"species": "TaBr4", "spin_in_ωB97M-V": "doublet", "spins_relaxed_in_DFT": ["doublet"], "in_PBE0-D3(BJ)": {"ligands": [{"ligand": "Br", "count": 4, "distances_Å": {"Ta–Br": [2.41]}, "summed_bond_order": 1.1, "intrinsic_charge_e": -0.25}], "centre's_charge_e": {"intrinsic": 0.98, "Bader": 2.02}, "dipole_moment_D": 0.0, "highest_filled_level_eV": -5.66, "orbital_gap_eV": 2.41, "zero_point_energy_kJ_per_mol": 8.4, "entropy_at_298_K_J_per_mol_K": 417, "atoms_Å": "Ta 0.000 0.000 0.000; Br 0.705 -2.011 -1.125; Br -2.208 0.433 -0.864; Br 0.303 -0.480 2.343; Br 1.202 2.059 -0.355"}}, {"species": "TaBr3", "spin_in_ωB97M-V": "triplet", "spins_relaxed_in_DFT": ["singlet", "triplet"], "other_low_spins'_electronic_energies_over_it_kJ_per_mol": {"broken-symmetry singlet": {"ωB97M-V": 0.9, "PBE0-D3(BJ)": 10.9, "r²SCAN-D4": 3.4, "ωB97M(2)": 2.8}}, "in_PBE0-D3(BJ)": {"ligands": [{"ligand": "Br", "count": 1, "distances_Å": {"Ta–Br": [2.396]}, "summed_bond_order": 1.11, "intrinsic_charge_e": -0.26}, {"ligand": "Br", "count": 2, "distances_Å": {"Ta–Br": [2.42]}, "summed_bond_order": 1.07, "intrinsic_charge_e": -0.29}], "centre's_charge_e": {"intrinsic": 0.85, "Bader": 1.63}, "atoms_Å": "Ta 0.000 0.000 0.000; Br 1.384 0.438 -1.906; Br -2.266 0.794 0.300; Br 0.663 -1.311 1.922"}}, {"species": "Br", "spin_in_ωB97M-V": "doublet"}], "relaxed_again_in_plane_waves": {"method": "From the same search, relaxed in rev-vdW-DF2 with the spin held, and with vibrations by finite differences. Its entropy is harmonic, at 1 bar, with softer modes raised to 50 cm⁻¹.", "species": [{"species": "TaBr4", "in_rev-vdW-DF2": {"spin": "doublet", "entropy_at_298_K_J_per_mol_K": 436, "wavenumbers_cm⁻¹_(imaginary_as_negative)": "41 61 71 71 76 234 258 274 274"}}]}, "notes_on_the_results": {"doubts": ["In ωB97M-V the broken-symmetry singlet of TaBr3 is only 1 kJ/mol higher, which is too little to be sure of its spin."]}, "run_times": ["search over shapes, conformers and spins, with the learned potential OrbMol-v2, 2 runs (4 to 5 atoms): 23 to 63 s each on 4 vCPUs (AMD EPYC).", "rev-vdW-DF2 relaxations and vibrations in plane waves, in the DFT code (5 atoms): 1,754 s on 8 vCPUs (AMD EPYC).", "single points in four functionals in plane waves, in the DFT code, 4 runs (1 to 5 atoms): 170 to 257 s each on 8 vCPUs (AMD EPYC).", "PBE0-D3(BJ) relaxations and vibrations, in the DFT code (5 atoms): 1,732 s on 8 vCPUs (AMD EPYC).", "single points in four functionals, with PBE0's charges and bond orders, in the DFT code (5 atoms): 251 s on 8 vCPUs (AMD EPYC).", "survey of the ways to fall apart, with the learned potential OrbMol-v2 (5 atoms): 23 s on 4 vCPUs (AMD EPYC).", "PBE0 single points without and with spin–orbit coupling, in the DFT code, 3 runs (2 to 5 atoms): 3 to 137 s each on 4 vCPUs (AMD EPYC).", "CCSD(T) in a triple-zeta basis, and MP2 in a quadruple-zeta one, in the DFT code, in which at least one calculation stopped for want of memory (5 atoms): 151 s on 16 vCPUs (AMD EPYC).", "CCSD(T) in a triple-zeta basis, and MP2 in a quadruple-zeta one, in the DFT code (5 atoms): 611 s on 32 vCPUs (AMD EPYC).", "PBE0-D3(BJ) relaxations and vibrations, in the DFT code, 2 runs (1 to 4 atoms): 6 to 8,761 s each on 4 vCPUs (AMD EPYC).", "single points in four functionals, with PBE0's charges and bond orders, in the DFT code, 3 runs (1 to 4 atoms): 5 to 513 s each on 4 vCPUs (AMD EPYC).", "CCSD(T) in a triple-zeta basis, and MP2 in a quadruple-zeta one, in the DFT code (4 atoms): 624 s on 16 vCPUs (AMD EPYC).", "CCSD(T) in a triple-zeta basis, and MP2 in a quadruple-zeta one, in the DFT code (1 atoms): 4 s on 4 vCPUs (AMD EPYC)."]}